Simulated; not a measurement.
{"formula": "Fe5Al4", "space_group": "I4/mmm", "property": "magnetocrystalline anisotropy and orbital moments", "method": {"name": "r²SCAN with spin–orbit coupling, in the projected form, by second variation, summed by tetrahedra, without the spins' canting", "program": "dft", "known_error": "On 20 ferromagnetic metals in our tests, given their measured structures and orders, it had the measured easy direction for 16 and the anisotropy constant within a factor of two for 10, but another order can reverse its sign. r²SCAN has no unique form for spins that can tilt. On 60 random magnets with small cells, in the DFT code but with smearing, older PAW data and coarser k-meshes, the spin–orbit part in its multicollinear form, which we trust less, differed from the projected form's by a median of 21%, and had the other sign for 6."}, "notes": ["The anisotropy is for 0 K, and includes the dipolar energy. We haven't tested the orbital moments against measurements.", "An element's sites are numbered as they come in the structure.", "The remaining notes are on the crystal's structure and ground state.", "r²SCAN puts the magnetic metals Cr, Fe and Co too low in energy beside many of their compounds, so one that has been made can seem unstable, most of all where that element is among its competing phases.", "r²SCAN can give a metal moments that are too large, or that the real one lacks, and can choose the wrong order."], "structure": {"cell": {"a": 8.308, "c": 3.371}, "sites": [["Fe", "2a", 0, 0, 0], ["Fe", "8h", 0.3307, 0.3307, 0], ["Al", "8i", 0.3163, 0, 0]], "relaxed_in": "r²SCAN", "starting_structure": "a calculated one from the Alexandria database"}, "values": {"anisotropy_constant_MJ_per_m3": -0.18, "anisotropy_energy_meV_per_magnetic_atom": -0.027, "easy_plane_at_right_angles_to": "c", "direction_is_clear_of_the_k_point_error": true, "field_that_turns_it_out_of_the_plane_T": 0.37, "spin_magnetisation_T": 1.24, "orbital_moments_μB": {"spins along c": {"Fe1": 0.051, "Fe2": 0.059, "Al": -0.002}, "spins along a": {"Fe1": 0.054, "Fe2": 0.056, "Al": -0.001}}}, "ground_state": {"method": "r²SCAN", "program": "dft", "energy_above_hull_meV_per_atom": 71, "magnetic_order": "ferromagnetic"}, "notes_on_the_results": {"notes": ["Spin–orbit coupling is added to the collinear state by second variation. In r²SCAN the spin moments within atomic spheres are Fe1 2.82, Fe2 2.59, Al −0.07 μB.", "The spins lie in the plane at right angles to c. Along c they cost 0.0267 meV per magnetic atom more, so K = −0.184 MJ/m³, to within about 0.017 from the k-points and how they are summed.", "In meV per magnetic atom, the energy along a less that along c is made of −0.046 from spin–orbit coupling in second variation with smearing, −0.002 from removing the smearing and +0.021 from the dipolar fields between the atoms (without a sample's shape). Half the change in each element's spin–orbit energy is Fe −0.046, Al +0.001. That splits what two elements cause together equally between them, and would add up to the first part if second order were exact.", "Orbital moments are means over a site's atoms, projected on orthogonalised (Löwdin) atomic orbitals, in second variation, and positive where parallel to the atom's spin.", "As a magnet it has no easy axis, and so no magnetic hardness.", "The dipolar part is summed over the spin density of the run without spin–orbit coupling. It leaves out each atom's field on itself, taking an atom to be all the points that lie nearest to it.", "In its projected form, r²SCAN sees the spin density only along the direction that is being tested, so a tilt of the spins away from that direction has no exchange field. Symmetry lets the spins cant when they lie along some of these directions. The projected form leaves out the energy of that canting, which can exceed the whole anisotropy, and reverse its sign.", "The finest k-mesh has 3,000 points. The directions' energies are summed on it by tetrahedra, which have no smearing but converge more slowly with the k-mesh. The density, the spin and orbital moments and the elements' shares have a Gaussian smearing of 0.1 eV. The PAW data and the cutoff, of 561 eV, are the defaults of the DFT code."]}, "run_times": {"this_property": ["r²SCAN single point (9 atoms, 375 k-points, spin-polarised): 14 s on 4 vCPUs (Intel Xeon).", "NumPy and SciPy, dipolar sum over the spin density: 5 s on 4 vCPUs (Intel Xeon).", "r²SCAN single point with force-theorem magnetic anisotropy, continued from the converged state (9 atoms, 375 k-points, 3,000-point k-mesh for the non-self-consistent bands, spin-polarised): 2.1 min on 4 vCPUs (Intel Xeon).", "Together these used 9.5 vCPU-minutes."]}}